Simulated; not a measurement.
{"formula": "BiSbBr6", "space_group": "C2", "property": "one free layer's structure and bands, and the energy to peel it off the crystal", "method": {"name": "r²SCAN+rVV10, with HSE06 for the gap that is marked so", "program": "dft", "known_error": "In our tests its exfoliation energies lay within the wide scatter of measurements for three crystals and 35% under the one measurement for a fourth, the gaps of 11 monolayers were on average a fifth narrower than tunnelling spectra give on a substrate (which itself narrows them), and the ionisation energies of three dichalcogenides were within 0.15 eV of the usual values on a substrate, so that with the narrow gaps their affinities came out 0.4 to 0.6 eV too large, while wide-gap BN's ionisation energy was 1.5 eV too small. Those tests were all without HSE06."}, "notes": ["The layer's other figures leave out spin–orbit coupling.", "The shortest contact between the crystal's layers is Br–Br.", "The layer was relaxed with about 14 Å of vacuum between its images, keeping its symmetry, and wasn't tested for distortions or unstable vibrations. Its cell is converged to about 0.3% by its stress, with any steps made between relaxations in fixed cells.", "The space group and the ground state are the bulk crystal's, as are the sizes of the errors in the later notes, though their warnings about the method hold for the layer too.", "The remaining notes are on the crystal's structure and ground state.", "Without spin–orbit coupling, the gap in r²SCAN+rVV10 of a compound of Pb, Bi or Po can be far wider than the real one, as it is in PbTe and Bi₂Te₃.", "With spin–orbit coupling a gap in r²SCAN+rVV10 is usually too narrow, so it needn't be nearer the real one than the gap without."], "caution": "Some of these results are doubtful; see the notes after them.", "values": {"exfoliation_energy_meV_per_Å2": 11.1, "exfoliation_energy_meV_per_atom": 60, "layer_band_gap_eV": 2.86, "layer_gap_is_direct": null, "layer_least_direct_gap_eV": 2.95, "layer_least_direct_gap_at": "Γ", "layer_band_gap_hse06_eV": 3.28, "layer_band_gap_with_spin_orbit_eV": 2.23, "layer_ionisation_energy_eV": 6.96, "layer_electron_affinity_eV": 4.1, "layer_magnetic_order": "none", "layer_thickness_between_outermost_nuclei_Å": 3.3, "layer_strain_when_freed_percent": 0.2, "layer_spacing_in_the_crystal_Å": 6.4, "shortest_contact_between_layers_Å": 3.87}, "structure": {"free_layer": {"layer_group_in_its_standard_setting": "p312", "cell": {"a": 7.066, "b": 7.066, "gamma": 120.0}, "columns": ["element", "x", "y", "height_Å"], "atoms": [["Bi", 0.6667, 0.3333, 0.0], ["Sb", 0.0, 0.0, 0.0], ["Br", 0.3274, 0.0075, -1.65], ["Br", 0.6801, 0.6726, -1.65], ["Br", 0.9925, 0.3199, -1.65], ["Br", 0.3274, 0.3199, 1.65], ["Br", 0.6801, 0.0075, 1.65], ["Br", 0.9925, 0.6726, 1.65]], "relaxed_in": "r²SCAN+rVV10"}, "bulk_crystal": {"cell": {"a": 7.05, "b": 12.215, "c": 6.809, "beta": 110}, "sites": [["Bi", "2a", 0, 0, 0], ["Sb", "2a", 0, 0.3327, 0], ["Br", "4c", 0.2426, 0.3345, 0.746], ["Br", "4c", 0.2424, 0.1692, 0.261], ["Br", "4c", 0.251, 0.9948, 0.7446]], "relaxed_in": "r²SCAN+rVV10", "starting_structure": "a calculated one from the Open Quantum Materials Database"}}, "ground_state": {"method": "r²SCAN+rVV10", "program": "dft", "energy_above_hull_meV_per_atom": 12, "magnetic_order": "none"}, "notes_on_the_results": {"notes": ["The layer's gap comes out indirect, with its valence top at a point 0.6 of the way from Γ to M and its conduction bottom at Γ, but by under 0.1 eV, too little for the method to settle.", "In HSE06, by the DFT code, at the same positions and without spin–orbit coupling, the layer's gap is 3.28 eV, direct or nearly so. The crystal's gap in HSE06 is 2.97 eV.", "In the DFT code's r²SCAN+rVV10, the layer's gap is 2.23 eV with spin–orbit coupling and 2.86 eV without."]}, "run_times": {"this_property": ["r²SCAN+rVV10 single point, 9 runs (8 atoms): from 12 s (12 k-points, cell with vacuum) to 26 s (80 k-points) on 4 vCPUs (Intel Xeon), summing to 2.7 min.", "r²SCAN+rVV10 relaxation in a fixed cell, 4 runs (8 atoms, 16 k-points, cell with vacuum): from 7 s (4 steps) to 15 s (5 steps) on 16 vCPUs (Intel Xeon), summing to 47 s.", "r²SCAN+rVV10 single point with band energies, 4 runs (8 atoms, cell with vacuum): from 7 s (12 k-points, bands at 29 k-points) to 20 s (12 k-points, bands at 43 k-points) on 16 vCPUs, summing to 49 s.", "HSE06 single point with band energies, 2 runs (8 atoms): 32 s (36 k-points, bands at 1 k-point) and 46 s (12 k-points, bands at 2 k-points, cell with vacuum) on 16 vCPUs (Intel Xeon).", "r²SCAN+rVV10+SOC single point with band energies, 2 runs (8 atoms, 12 k-points, cell with vacuum): 15 s (bands at 9 k-points) and 23 s (with a search for the band edges over many further k-points) on 16 vCPUs (Intel Xeon).", "Together these used 67 vCPU-minutes."]}}